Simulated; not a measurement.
{"formula": "HgCoF2", "space_group": "R-3m", "property": "magnetic moments under pressure", "method": {"name": "r²SCAN+U+rVV10 (U = 2.3 eV on Co), from cells of slightly less and more volume with the shape and atoms relaxed, at 0 K", "program": "dft", "known_error": "In our tests of r²SCAN on three strongly magnetic metals, the net moment's fall with pressure was within 12% of the measured one in two of them, but three times too small in YFe₂, and in 29 crystals whose d ln m/d ln V was 1 or more, another meta-GGA found no magnetic order in half, and typically differed by a factor of two in the rest."}, "notes": ["The values leave out spin–orbit coupling.", "The remaining notes are on the crystal's structure and ground state.", "r²SCAN+U+rVV10 can choose the wrong magnetic order, or give one to a crystal that really has none."], "caution": "Some of these results are doubtful; see the notes after them.", "structure": {"cell": {"a": 3.167, "c": 24.114}, "sites": [["Hg", "3a", 0, 0, 0], ["Co", "3b", 0, 0, 0.5], ["F", "6c", 0, 0, 0.1279]], "relaxed_in": "r²SCAN+U+rVV10 (U = 2.3 eV on Co)", "starting_structure": "a calculated one from the Alexandria database"}, "values": {"log_moment_slope_with_log_volume": 0.04, "hydrostatic_bulk_modulus_GPa": 24.4}, "ground_state": {"method": "r²SCAN+U+rVV10", "program": "dft", "energy_above_hull_meV_per_atom": 144, "magnetic_order": "ferromagnetic", "kind_of_order_is_decided_in_this_method": false}, "notes_on_the_results": {"notes": ["With 2% less and more volume (steps of 0.02 in ln V), and the shape and atoms relaxed, in the same magnetic order, the pressure changes by +0.53 and −0.45 GPa, which is a bulk modulus of 24.4 GPa. Each 1% of volume changes a by 0.17% and c by 0.66%.", "The integral of the spin density's size, which is 0.76 μB per atom, changes by −0.12% when squeezed and by +0.06% when stretched, so d ln m/d ln V is 0.04. The net moment changes by −0.004 and +0.002 μB per formula unit.", "In this method a strain lowers the structure's energy, so it is mechanically unstable, and these results are for it with its symmetry kept.", "The remaining notes are on the crystal's structure and ground state.", "The crystal's strongest bonds, judged by their lengths, formed layers before its relaxation, and now form a three-dimensional network.", "The magnetic order is undecided, since the lowest states are too close to rank with confidence.", "The Co ions lie on a symmetry axis and, by a rough count from the net moment, may have their d level partly filled, and no run started from a Jahn–Teller distortion that alternates from ion to ion. So r²SCAN+U+rVV10 could have missed a gap that needs such a distortion, or an order of the orbitals or charges.", "The crystal comes out as a metal with its U, which suits insulators: a U favours moments, and an order of charges or orbitals that would open a gap can be missed."]}, "run_times": {"this_property": ["r²SCAN+U+rVV10 relaxation in a fixed cell, 7 runs (4 atoms, 3,267 k-points, spin-polarised): from 14 s to 44 s (both of those: 1 step) on 16 vCPUs (Intel Xeon), summing to 2.9 min."]}}